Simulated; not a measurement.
{"formula": "Pb3AlF9·H2O", "space_group": "P-1", "property": "phonon spectrum", "method": {"name": "harmonic phonons by finite displacements in r²SCAN", "program": "The DFT code for the forces and phonopy 4.13 for the interpolation, with our own scripts for the force constants and sums", "known_error": "In our tests of r²SCAN on insulators without moments, the highest optical frequency at Γ, without any longitudinal shift, was typically 1.3% from the measured one (91 crystals) and the entropy at 298 K 1.2% (62), with nine in ten within about 6 and 4%, but one soft polar mode was 30% too low."}, "notes": ["The force constants are from frozen waves at 8 distinct wavevectors, on a superlattice that is at least 11 Å across.", "The LO–TO splitting is from Born charges and ε∞ found by perturbation theory with r²SCAN.", "The optical frequencies at Γ are without the shift of the longitudinal modes.", "The sums over the modes are given whether or not the crystal survives to each temperature, and leave out anharmonicity and thermal expansion.", "An instability between the calculated wavevectors could be missed, as could a weak one to a uniform strain.", "The Debye temperature is that of a Debye spectrum with the same mean frequency, and can lie far from the usual one, which rests on the sound waves.", "The dispersion's lines are in the reciprocal axes of the conventional cell, and run from Γ up to the wave that doubles the primitive cell. A point with * is interpolated, which is least sure for the lowest branches, and can make a real mode imaginary. At ζ = 0 the longitudinal modes have their shift for that direction. Only the lowest and the highest modes are listed, and … stands for the rest.", "Wavevectors q are in the reciprocal axes of the conventional cell.", "The vibrations are calculated without spin–orbit coupling, which can shift them with such heavy atoms.", "The remaining notes are on the crystal's structure and ground state.", "The gap of a halide in r²SCAN is typically 25 to 35% too narrow, by our tests.", "With spin–orbit coupling a gap in r²SCAN is usually too narrow, so it needn't be nearer the real one than the gap without."], "values": {"has_imaginary_modes": false, "highest_frequency_cm-1": 3517, "optical_frequencies_at_gamma_cm-1": [39, 39, 43, 44, 52, 56, 57, 63, 64, 66, 67, 68, 71, 73, 78, 84, 90, 104, 106, 106, 109, 109, 113, 116, 117, 127, 137, 149, 158, 159, 164, 167, 173, 178, 182, 190, 191, 194, 200, 202, 203, 209, 209, 210, 219, 232, 234, 239, 240, 247, 265, 266, 273, 279, 292, 295, 303, 306, 321, 323, 328, 336, 342, 370, 371, 375, 377, 384, 385, 389, 394, 400, 412, 534, 538, 543, 544, 560, 560, 586, 607, 638, 641, 706, 710, 768, 814, 1655, 1656, 3429, 3439, 3495, 3499], "highest_longitudinal_frequency_at_gamma_cm-1": 3509, "frequencies_at_zone_boundary_cm-1": {"q = (0, 0, 1/2)": [19, 23, 33, 34, 39, 41, 43, 48, 54, 55, 61, 62, 65, 67, 68, 72, 74, 83, 86, 102, 104, 107, 110, 112, 113, 115, 116, 122, 135, 147, 154, 158, 160, 166, 167, 175, 180, 187, 192, 194, 198, 200, 200, 206, 210, 210, 218, 220, 230, 234, 242, 243, 250, 258, 272, 282, 285, 293, 293, 299, 306, 324, 327, 335, 340, 363, 369, 372, 375, 377, 385, 385, 393, 396, 400, 415, 534, 538, 543, 544, 560, 560, 607, 629, 638, 643, 706, 712, 778, 814, 1655, 1657, 3429, 3446, 3495, 3499], "q = (0, 1/2, 1/2)": [20, 30, 40, 43, 46, 48, 52, 53, 59, 63, 65, 65, 70, 76, 82, 85, 87, 90, 90, 94, 97, 99, 105, 106, 108, 109, 117, 122, 127, 128, 135, 156, 162, 164, 170, 181, 187, 188, 192, 194, 197, 202, 206, 208, 208, 212, 216, 225, 231, 235, 237, 250, 256, 262, 273, 282, 284, 286, 294, 305, 312, 314, 326, 332, 332, 340, 363, 365, 372, 375, 380, 380, 388, 390, 404, 405, 530, 535, 553, 555, 573, 574, 602, 615, 638, 654, 698, 728, 767, 821, 1652, 1662, 3430, 3451, 3494, 3499], "q = (0, 1/2, 0)": [30, 31, 38, 39, 43, 47, 48, 51, 59, 65, 66, 67, 71, 77, 81, 84, 88, 90, 93, 95, 96, 98, 101, 105, 106, 112, 119, 121, 122, 127, 144, 157, 160, 164, 176, 180, 184, 190, 194, 194, 195, 202, 205, 208, 210, 212, 219, 219, 226, 237, 243, 248, 253, 268, 269, 277, 282, 283, 300, 306, 307, 317, 328, 331, 333, 339, 363, 365, 371, 373, 374, 385, 391, 391, 402, 407, 530, 534, 553, 555, 569, 576, 601, 617, 639, 654, 698, 728, 766, 821, 1652, 1661, 3430, 3451, 3494, 3499], "q = (1/2, 1/2, 1/2)": [31, 33, 39, 41, 42, 45, 51, 52, 55, 56, 63, 64, 67, 67, 76, 76, 79, 81, 87, 95, 95, 97, 102, 107, 109, 110, 114, 114, 133, 136, 142, 154, 172, 173, 177, 180, 186, 194, 195, 196, 197, 204, 206, 213, 217, 220, 225, 228, 236, 238, 244, 247, 250, 256, 258, 264, 270, 280, 289, 298, 300, 304, 320, 321, 353, 355, 370, 373, 377, 380, 393, 398, 403, 406, 421, 424, 535, 539, 550, 555, 565, 568, 571, 580, 630, 644, 699, 732, 763, 819, 1657, 1662, 3427, 3446, 3505, 3509], "q = (1/2, 1/2, 0)": [31, 32, 38, 41, 43, 46, 49, 53, 53, 58, 62, 64, 65, 68, 70, 79, 81, 84, 89, 91, 93, 99, 104, 107, 107, 110, 114, 117, 130, 135, 143, 157, 162, 175, 180, 185, 188, 189, 194, 195, 202, 203, 210, 217, 220, 221, 223, 224, 236, 237, 240, 243, 250, 253, 261, 265, 273, 280, 293, 294, 301, 303, 319, 324, 349, 357, 369, 373, 380, 381, 390, 399, 404, 405, 421, 424, 535, 540, 550, 554, 565, 568, 572, 580, 630, 644, 699, 732, 763, 819, 1657, 1663, 3427, 3446, 3505, 3509], "q = (1/2, 0, 0)": [32, 38, 39, 45, 49, 49, 52, 58, 59, 62, 67, 67, 69, 74, 82, 82, 83, 88, 91, 92, 97, 102, 106, 106, 110, 112, 119, 121, 135, 136, 144, 157, 167, 168, 174, 179, 181, 182, 194, 197, 198, 201, 211, 214, 215, 222, 230, 231, 234, 236, 237, 248, 254, 257, 259, 267, 286, 287, 295, 296, 303, 306, 322, 327, 348, 352, 366, 368, 369, 375, 377, 382, 390, 391, 405, 408, 533, 537, 555, 560, 576, 576, 599, 606, 638, 648, 710, 711, 766, 814, 1658, 1661, 3430, 3433, 3507, 3517], "q = (1/2, 0, 1/2)": [32, 39, 43, 45, 47, 48, 52, 54, 62, 65, 65, 69, 71, 76, 80, 81, 84, 85, 93, 93, 99, 102, 106, 107, 111, 111, 117, 118, 129, 137, 141, 155, 167, 173, 174, 178, 185, 187, 191, 195, 200, 205, 209, 215, 216, 223, 227, 229, 232, 239, 242, 250, 255, 258, 258, 260, 286, 290, 290, 298, 300, 303, 322, 332, 345, 357, 366, 369, 369, 375, 378, 379, 388, 390, 408, 408, 532, 537, 555, 560, 574, 575, 602, 606, 639, 648, 711, 711, 766, 814, 1658, 1661, 3430, 3433, 3507, 3516]}, "dispersion_cm-1": {"(ζ, 0, 0)": {"ζ = 0": [0, 0, 0, 39, 41, 43, 51, 52, 56, 57, 63, 64, 66, 67, 68, 71, 73, "…", 1657, 3429, 3439, 3499, 3509], "ζ = 1/4*": [25, 30, 35, 40, 45, 48, 52, 54, 58, 59, 61, 66, 68, 69, 72, "…", 1659, 3429, 3436, 3503, 3513], "ζ = 1/2": [32, 38, 39, 45, 49, 49, 52, 58, 59, 62, 67, 67, 69, 74, 82, "…", 1661, 3430, 3433, 3507, 3517]}, "(0, ζ, 0)": {"ζ = 0": [0, 0, 0, 39, 43, 44, 48, 52, 56, 57, 63, 64, 66, 67, 68, 72, 73, "…", 1658, 3429, 3448, 3495, 3499], "ζ = 1/4*": [24, 29, 34, 40, 42, 47, 51, 53, 56, 59, 61, 66, 67, 69, 73, "…", 1660, 3429, 3449, 3494, 3499], "ζ = 1/2": [30, 31, 39, 39, 43, 47, 48, 51, 59, 65, 66, 67, 71, 77, 81, 84, "…", 1661, 3430, 3451, 3494, 3499]}, "(0, 0, ζ)": {"ζ = 0": [0, 0, 0, 39, 39, 43, 44, 52, 56, 57, 63, 64, 66, 67, 68, 73, 78, "…", 1657, 3429, 3446, 3495, 3499], "ζ = 1/4*": [12, 14, 23, 37, 38, 41, 43, 53, 54, 59, 61, 63, 65, 67, 68, "…", 1657, 3429, 3446, 3495, 3499], "ζ = 1/2": [19, 23, 33, 34, 39, 41, 43, 48, 54, 55, 61, 62, 65, 67, 68, "…", 1657, 3429, 3446, 3495, 3499]}}, "density_of_states": {"bin_width_cm-1": 200, "percent_of_modes": [43, 34, 10, 6, 1, 0, 0, 0, 2, 0, 0, 0, 0, 0, 0, 0, 0, 4]}, "mean_frequency_cm-1": 425, "mean_frequency_by_element_cm-1": {"Pb": 75, "Al": 451, "O": 393, "H": 1698, "F": 259}, "debye_temperature_of_the_mean_frequency_K": 815, "widest_gap_cm-1": 1764, "branch_groups": [{"branches": 76, "range_cm-1": [0, 425], "kinetic_energy_percent": {"F": 65, "Pb": 24}}, {"branches": 10, "range_cm-1": [530, 660], "kinetic_energy_percent": {"F": 44, "Al": 35, "H": 20}}, {"branches": 2, "range_cm-1": [698, 732], "kinetic_energy_percent": {"H": 89}}, {"branches": 1, "range_cm-1": [763, 787], "kinetic_energy_percent": {"H": 93}}, {"branches": 1, "range_cm-1": [813, 821], "kinetic_energy_percent": {"H": 95}}, {"branches": 2, "range_cm-1": [1652, 1663], "kinetic_energy_percent": {"H": 94}}, {"branches": 2, "range_cm-1": [3427, 3453], "kinetic_energy_percent": {"H": 95}}, {"branches": 2, "range_cm-1": [3494, 3517], "kinetic_energy_percent": {"H": 93}}], "zero_point_energy_meV_per_atom": 79.0, "vibrational_free_energy_meV_per_atom": {"50 K": 78, "100 K": 75, "200 K": 59, "298 K": 35, "600 K": -75, "1000 K": -275}, "vibrational_entropy_J_per_K_mol_atoms": {"50 K": 3.9, "100 K": 9.7, "200 K": 19.6, "298 K": 27.1, "600 K": 42.0, "1000 K": 53.7}, "isochoric_heat_capacity_J_per_K_mol_atoms": {"50 K": 5.9, "100 K": 11.3, "200 K": 17.2, "298 K": 19.8, "600 K": 22.5, "1000 K": 23.5}, "isochoric_specific_heat_at_298_K_J_per_g_K": 0.378, "mean_on_site_force_constant_N_per_m": {"Pb": 97, "Al": 375, "O": 553, "H": 265, "F": 96}, "rms_displacement_along_one_axis_at_298_K_Å": {"Pb": 0.116, "Al": 0.096, "O": 0.13, "H": 0.179, "F": 0.146}, "rms_displacement_along_one_axis_at_0_K_Å": {"Pb": 0.037, "Al": 0.047, "O": 0.072, "H": 0.138, "F": 0.071}, "rms_displacement_by_axis_at_298_K_Å": {"Pb": {"a": 0.116, "b": 0.116, "c": 0.116}, "Al": {"a": 0.09, "b": 0.098, "c": 0.102}, "O": {"a": 0.122, "b": 0.135, "c": 0.134}, "H": {"a": 0.162, "b": 0.182, "c": 0.192}, "F": {"a": 0.144, "b": 0.153, "c": 0.143}}}, "structure": {"cell": {"a": 5.645, "b": 5.87, "c": 12.663, "alpha": 99.12, "beta": 93.82, "gamma": 90.72}, "sites": [["Pb", "2i", 0.1884, 0.3775, 0.1343], ["Pb", "2i", 0.2301, 0.989, 0.3834], ["Pb", "2i", 0.2533, 0.5557, 0.6192], ["Al", "2i", 0.3011, 0.1218, 0.8074], ["O", "2i", 0.1605, 0.7207, 0.0174], ["H", "2i", 0.1, 0.8395, 0.0717], ["H", "2i", 0.3287, 0.7603, 0.0144], ["F", "2i", -0.0036, 0.2595, 0.51], ["F", "2i", 0.0256, 0.9842, 0.8336], ["F", "2i", 0.1292, 0.3775, 0.7919], ["F", "2i", 0.1617, 0.369, 0.3278], ["F", "2i", 0.231, 0.0185, 0.664], ["F", "2i", 0.3687, 0.2184, 0.9474], ["F", "2i", 0.4422, 0.7234, 0.2283], ["F", "2i", 0.4654, 0.8616, 0.8076], ["F", "2i", 0.4956, 0.2506, 0.5033]], "relaxed_in": "r²SCAN", "starting_structure": "a measured one from the Crystallography Open Database"}, "ground_state": {"method": "r²SCAN", "program": "dft", "energy_above_hull_meV_per_atom": 0, "magnetic_order": "none"}, "notes_on_the_results": {"notes": ["The zone's boundary is listed only where a wave doubles the cell. The softest mode there has 81% of its kinetic energy on Pb and 17% on F."]}, "run_times": {"this_property": ["r²SCAN single point, 433 runs: from 7 s (32 atoms, 32 k-points) to 70 s (64 atoms, 16 k-points) on 16 vCPUs, summing to 3.2 h.", "r²SCAN DFPT permittivity and Born charges with their ground state (32 atoms, 24 k-points, further k-points of its own for the field's response): 27 s on 16 vCPUs (Intel Xeon).", "phonopy, phonon spectrum and thermal properties from given force constants (32 atoms): 41 s on 4 vCPUs (Intel Xeon).", "phonopy, phonon density of states from given force constants (32 atoms): 12 s on 4 vCPUs (Intel Xeon).", "phonopy, phonon dispersion from given force constants (32 atoms): 2 s on 4 vCPUs (Intel Xeon).", "Together these used 51 vCPU-hours."]}}